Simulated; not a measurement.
{"formula": "Mg2Ni3Ge2", "space_group": "R3m", "property": "Bader charges", "method": {"name": "r²SCAN, with Bader's analysis of the density", "program": "our DFT code", "known_error": "In our tests on over 100 crystals, our DFT code's and VASP's mean charges of an element differed by 0.01 e in the median, and by about 0.3 e at most, in perchlorates, where our DFT code's match a calculation with all the electrons."}, "notes": ["Sites are numbered by element in the order of the structure's list, and are given only where an element's atoms differ by 0.05 e or more.", "A Bader charge is not an oxidation state: in a salt it's usually smaller, and in an alloy it also counts how the atoms share the space.", "Our own script averages the atoms' charges, and gives any maximum of the density on a bond between two like atoms of a non-metal or metalloid to those atoms.", "Electrons between the atoms, as in an electride, count as an atom's unless the density has a maximum there."], "values": {"mean_charges_e": {"Mg": 1.6, "Ni": -0.69, "Ge": -0.57}, "charges_of_unlike_sites_e": {"Ni1": -0.93, "Ni2": -0.68, "Ni3": -0.45, "Ge1": -0.36, "Ge2": -0.79}, "mean_basin_volumes_Å3": {"Mg": 5.3, "Ni": 15.3, "Ge": 20.2}}, "structure": {"cell": {"a": 4.111, "c": 19.882}, "sites": [["Mg", "3a", 0, 0, 0], ["Mg", "3a", 0, 0, 0.4818], ["Ni", "3a", 0, 0, 0.1244], ["Ni", "3a", 0, 0, 0.6111], ["Ni", "3a", 0, 0, 0.8699], ["Ge", "3a", 0, 0, 0.2448], ["Ge", "3a", 0, 0, 0.7421]], "relaxed_in": "r²SCAN", "starting_structure": "a calculated one from the Open Quantum Materials Database"}, "ground_state": {"method": "r²SCAN", "program": "our DFT code", "energy_above_hull_meV_per_atom": 63, "magnetic_order": "none"}, "notes_on_the_results": {"notes": ["The remaining notes are on the crystal's structure and ground state.", "Another structure of this formula, one built by analogy with a form of Ca₂Ni₃Ge₂, in space group Pmma, lies 27 meV per atom below the crystal."]}, "run_times": {"this_property": ["Our DFT code, r²SCAN single point with Bader charges (7 atoms, 864 k-points): 39 s on 4 vCPUs (Intel Xeon)."]}}